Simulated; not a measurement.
{"formula": "Ir2S3", "space_group": "R-3c", "property": "electric field gradients and quadrupole couplings", "method": {"name": "r²SCAN", "program": "dft", "known_error": "These runs use's own PAW data, which differ from the ground state's."}, "notes": ["The gradients are for atoms at rest. Vzz is the tensor's principal value of largest size. A coupling is the size of eQVzz/h, for the isotope's tabulated quadrupole moment Q (Stone, IAEA, INDC(NDS)-0833, 2021).", "Spin–orbit coupling is left out, which can move the gradients at and beside Ir. In our tests it moved some heavy elements' by next to nothing, and Bi's in Bi₂Se₃ by over half.", "The remaining notes are on the crystal's structure and ground state.", "The gap in r²SCAN is typically 20 to 30% too narrow, by our tests."], "values": {"sites": {"Ir": {"Vzz_1e21_V_per_m2": 3.48, "asymmetry": 0.0, "Vzz_axis": "along c", "isotope": "191Ir", "quadrupole_coupling_size_MHz": 68.6, "highest_NQR_line_MHz": 34.3}, "S": {"Vzz_1e21_V_per_m2": -4.77, "asymmetry": 0.11, "isotope": "33S", "quadrupole_coupling_size_MHz": 8.01, "highest_NQR_line_MHz": 4.01}}}, "structure": {"cell": {"a": 5.999, "c": 15.771}, "sites": [["Ir", "12c", 0, 0, 0.1483], ["S", "18e", 0.2969, 0, 0.25]], "relaxed_in": "r²SCAN", "starting_structure": "a calculated one from the Materials Project"}, "ground_state": {"method": "r²SCAN", "program": "dft", "energy_above_hull_meV_per_atom": 0, "magnetic_order": "none"}, "notes_on_the_results": {"notes": ["By Löwdin's projections in the DFT code, Ir's d orbitals hold 7.86 electrons, and dxy + dx²−y² − (dxz + dyz)/2 − dz² is −0.01, with z along the axis of Vzz. These counts move charge from anions to cations, so they compare only between sites with like neighbours, and to about 0.03 electron. A positive imbalance makes Vzz more positive, but uneven p orbitals, which aren't counted, often outweigh it.", "The gradient at Ir is less sure than the known error says."]}, "run_times": {"this_property": ["r²SCAN single point with electric field gradients (10 atoms, 320 k-points): 9 s on 4 vCPUs (Intel Xeon).", "r²SCAN single point (10 atoms, 320 k-points): 12 s on 4 vCPUs (AMD EPYC).", "Together these used 84 vCPU-seconds."]}}